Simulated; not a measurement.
{"material": "Pnma LaLuO₃(100) on Fm-3m Pd(100)", "what": "A dielectric film's permittivity, and the inverse capacitance of its ideal interface, calculated in r²SCAN+rVV10", "check_against_measurements": "The interface capacitance from this method failed its check against measurements, so it is only an ideal, abrupt interface's and shouldn't be taken for a real device's. On six measured capacitors it did worse than guessing, being about 60 m²/F too low for two of amorphous Al₂O₃, for which sapphire stood in, and from 7 too low to 9 too high for the others. The permittivities were far better than guessing, but also missed the bars that were set beforehand: the static one through a few crystals with soft modes, and the electronic one narrowly.", "cell": {"method": "Both lattices are from r²SCAN+rVV10 in VASP, and the electrode is strained to fit the film. This is the pair's smallest fit, whose faces needn't be those that would grow. The learned potential PET-MAD, with D3's dispersion, relaxed 32 placings and chose the endings and how the two lie. r²SCAN+rVV10 in our DFT code then relaxed the stack to 0.01 eV/Å, within any symmetry that it nearly had, and with the electrode's last 3 Å held where that potential left it. The DFT runs have no spin. It wasn't searched for unstable modes, and nothing tests whether the two would react.", "film": {"bulk_lattice_lengths_A": [5.956, 8.295, 5.778], "atoms": 90, "thickness_between_outer_atoms_A": 25.8, "plane_at_the_interface_before_relaxing": "2 O"}, "electrode": {"bulk_lattice_lengths_A": [3.897, 3.897, 3.897], "atoms": 30, "thickness_between_outer_atoms_A": 7.6, "plane_at_the_interface_before_relaxing": "6 Pd", "strain_in_the_plane": "+4.8% and +0.3%"}, "shortest_distance_across": "2.05 Å, from the electrode's Pd to the film's O"}, "definitions": "The permittivity is along the film's normal. For a film of thickness t, 1/C per area is t/(ε ε₀) plus this one interface's inverse capacitance, and a capacitor's other interface adds its own. t counts from where the film would begin if all its atoms had the density of its middle, and each Å by which that plane is moved into the film adds 11.29/ε m²/F. A negative value only means that the film acts thinner than t. The added oxide thickness is the same quantity in Å of SiO₂. The electrode's imperfect screening is included. A small part of that, the Fermi level's rise within its bands, was worked out from its levels outside the program. Here t counts from 1.00 Å above the electrode's highest atom. Our DFT code's own output counts t from the input's dielectric_boundary, midway between the two sides, and lacks that small part, so it prints another value.", "with_relaxed_ions": {"method": "r²SCAN+rVV10, on 5×3 k-points with 0.15 eV of Gaussian smearing. A charged sheet over the film draws in 3×10¹² electrons per cm², and the values come from a straight line through the potential's change in the film. The ions relax in its field, at 0 K, with the film free along its normal and in shear but clamped in its plane. Constant forces cancel those that the first relaxation left.", "program": "Our DFT code (PAW, 500 eV)", "known_error": "The permittivity was a median of 4% from measurements at room temperature, on 39 crystals, but four of the five measured above 30 came out 18 to 110% too high. The inverse capacitance failed its check, and in trials on about 40 stacks a thicker film, a tighter relaxation or an electrode's finer k-mesh moved it by up to 0.8 m²/F, but for one that then fell into another structure.", "errors_from_the_lines_bend_and_any_leak_alone": {"permittivity": 0.2, "inverse_capacitance_m2_per_F": 0.05}, "static_permittivity": 25.5, "inverse_interface_capacitance_m2_per_F": 0.2, "added_oxide_thickness_A": 0.1}, "with_frozen_ions": {"method": "r²SCAN+rVV10, on 5×3 k-points with 0.15 eV of Gaussian smearing. A charged sheet over the film draws in 3×10¹² electrons per cm², and the values come from a straight line through the potential's change in the film. The ions are frozen.", "program": "Our DFT code (PAW, 500 eV)", "known_error": "The permittivity was 5% too high on average, against 36 measured crystals. This inverse capacitance wasn't compared with measurements. A k-mesh twice as fine moved it by up to 0.3 m²/F on ten electrodes. VASP repeated it within 0.5 on five of the six stacks that had a value in both codes.", "errors_from_the_lines_bend_and_any_leak_alone": {"permittivity": 0.003, "inverse_capacitance_m2_per_F": 0.02}, "electronic_permittivity": 4.44, "inverse_interface_capacitance_m2_per_F": -0.7, "added_oxide_thickness_A": -0.2}, "bulk_crystal": {"method": "The dielectric response of the film's bulk crystal in r²SCAN+rVV10, along the film's normal, at 0 K and in a fixed cell", "program": "our DFT code", "known_error": "Against measurements, the electronic value was 5% too high on average (41 crystals). The static one was a median of 5% off (43), but up to 60% too high where a mode is soft, and over three times too high in rutile.", "warnings": ["Some of these results are doubtful; see the notes after them."], "pressure_at_this_lattice_GPa": 2.5, "static_permittivity": 25.0, "electronic_permittivity": 4.44, "notes_on_the_results": {"warnings": ["The static dielectric tensor may be off by 0.1% because a polar mode is soft. Rerun with .accuracy('high') and without any SCF tolerance, then compare the two tensors."]}}, "structure": {"about": "As relaxed above. The first 90 atoms are the film's.", "cell_in_the_plane_A": [[5.778, 0.0], [0.0, 8.295]], "symbols": "O O La O Lu Lu O La O O O O La O Lu Lu O La O O O O La O Lu Lu O La O O O O La O Lu Lu O La O O O O La O Lu Lu O La O O O O La O Lu Lu O La O O O O La O Lu Lu O La O O O O La O Lu Lu O La O O O O La O Lu Lu O La O O Pd Pd Pd Pd Pd Pd Pd Pd Pd Pd Pd Pd Pd Pd Pd Pd Pd Pd Pd Pd Pd Pd Pd Pd Pd Pd Pd Pd Pd Pd", "positions_A": "3.65 3.89 40.96; 3.65 0.02 40.96; 2.93 6.10 40.31; 0.58 1.96 40.48; 5.59 -0.01 40.07; 5.59 3.93 40.07; 5.24 6.10 39.97; 2.81 1.96 39.97; 1.63 4.57 38.93; 1.63 7.64 38.93; 4.68 3.54 38.25; 4.68 0.37 38.25; 0.10 6.10 37.47; 2.15 1.96 37.48; 2.84 -0.10 37.16; 2.84 4.01 37.16; 3.53 6.10 36.96; 5.67 1.96 36.78; 1.11 4.56 35.93; 1.11 7.65 35.93; 3.97 3.51 35.31; 3.97 0.40 35.31; 2.76 6.10 34.47; 0.65 1.96 34.42; -0.04 -0.13 34.12; -0.04 4.04 34.12; 5.03 6.10 33.83; 2.94 1.96 33.82; 1.73 4.56 32.95; 1.73 7.64 32.95; 4.62 3.51 32.30; 4.62 0.40 32.30; 0.05 6.10 31.42; 2.16 1.95 31.43; 2.85 -0.12 31.12; 2.85 4.03 31.12; 3.55 6.10 30.81; 5.66 1.95 30.81; 1.08 4.55 29.94; 1.08 7.66 29.94; 3.97 3.51 29.29; 3.97 0.40 29.29; 2.77 6.10 28.42; 0.66 1.95 28.42; -0.04 -0.12 28.11; -0.04 4.03 28.11; 5.05 6.10 27.81; 2.93 1.95 27.81; 1.73 4.55 26.93; 1.73 7.65 26.94; 4.62 3.51 26.28; 4.62 0.40 26.29; 0.04 6.10 25.41; 2.16 1.95 25.41; 2.85 -0.12 25.11; 2.85 4.03 25.11; 3.54 6.10 24.80; 5.66 1.95 24.80; 1.08 4.55 23.93; 1.08 7.65 23.93; 3.97 3.50 23.28; 3.97 0.41 23.29; 2.77 6.10 22.40; 0.66 1.95 22.39; -0.04 -0.12 22.11; -0.04 4.02 22.10; 5.04 6.10 21.81; 2.94 1.95 21.78; 1.71 4.56 20.90; 1.72 7.65 20.92; 4.60 3.51 20.30; 4.59 0.41 20.31; 0.05 6.09 19.40; 2.18 1.95 19.32; 2.86 -0.13 19.09; 2.86 4.03 19.09; 3.55 6.10 18.80; 5.64 1.95 18.79; 1.09 4.56 17.87; 1.06 7.64 17.92; 4.06 3.55 17.30; 4.09 0.40 17.34; 2.83 6.07 16.41; 0.57 1.96 16.46; 0.03 8.14 16.08; 0.03 4.04 16.04; 5.10 6.10 15.78; 2.86 1.95 15.95; 1.99 4.25 15.15; 2.06 8.00 15.34; 4.63 5.84 6.00; 0.30 4.46 7.84; 4.63 5.85 9.66; 0.25 4.48 11.52; 4.67 5.86 13.59; 4.63 3.08 6.00; 0.30 1.69 7.84; 4.63 3.08 9.69; 0.33 1.69 11.53; 4.63 3.06 13.43; 4.63 0.31 6.00; 0.30 7.22 7.84; 4.64 0.31 9.70; 0.29 7.21 11.53; 4.63 0.35 13.40; 1.75 5.84 6.00; 3.19 4.46 7.84; 1.75 5.84 9.69; 3.23 4.48 11.56; 1.74 5.84 13.36; 1.75 3.08 6.00; 3.19 1.69 7.84; 1.75 3.08 9.69; 3.16 1.70 11.53; 1.67 3.07 13.38; 1.75 0.31 6.00; 3.19 7.22 7.84; 1.75 0.31 9.68; 3.22 7.21 11.55; 1.70 0.30 13.41"}, "run_times": ["structure search with the learned potential PET-MAD and D3 (120 atoms): 235 s on 16 vCPUs (AMD EPYC).", "r²SCAN+rVV10 relaxation of the stack in our DFT code (120 atoms): 777 s on 16 vCPUs (AMD EPYC).", "r²SCAN+rVV10 gating of the stack with frozen ions in our DFT code (120 atoms): 606 s on 32 vCPUs (AMD EPYC).", "r²SCAN+rVV10 gating of the stack with relaxed ions in our DFT code (120 atoms): 1,770 s on 60 vCPUs (AMD EPYC).", "r²SCAN+rVV10 dielectric response of the bulk crystal in our DFT code (20 atoms): 229 s on 16 vCPUs (AMD EPYC)."]}